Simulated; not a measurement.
{"formula": "K3Pu2ZrS6", "space_group": "C2/m", "property": "electric field gradients and quadrupole couplings", "method": {"name": "r²SCAN+rVV10", "program": "dft", "known_error": "In our tests on 74 crystals, none a known magnet or with a U, 83 quadrupole couplings lay typically 10% from the measured ones, but small ones can be far off, and in four salts with nearly degenerate d orbitals Fe's Mössbauer splittings were mostly 1.6 to 3 times too large."}, "notes": ["The gradients are for atoms at rest. Vzz is the tensor's principal value of largest size. A coupling is the size of eQVzz/h, for the isotope's tabulated quadrupole moment Q (Stone, IAEA, INDC(NDS)-0833, 2021). A site's number counts its element's sites in the structure's order.", "Spin–orbit coupling is left out, which can move the gradients at and beside Pu. In our tests it moved some heavy elements' by next to nothing, and Bi's in Bi₂Se₃ by over half.", "The gradients are those of the magnetic state, whose order, uneven filling of the orbitals or slight distortion can give a site a gradient or an asymmetry that the structure's symmetry forbids. Where it makes a site's atoms differ, the largest is given. An NQR line leaves out the hyperfine field of that order, which would split it.", "The remaining notes are on the crystal's structure and ground state.", "A partly filled 5f shell has several states in r²SCAN, and a calculation can end in one that is up to 0.1 eV per atom above the lowest, with another gap and another ranking of the magnetic orders. In our tests, r²SCAN's volumes for metals with moments on plutonium ran from 6% too small to 10% too large.", "The ground state's moments on plutonium are the spins alone, without the orbital moments that spin–orbit coupling brings. The real moments on plutonium, and their order, may be quite different, and in many such metals they vanish.", "DFT can miss strong correlation in the 5f bands of plutonium, so the real states at the Fermi level may be quite different.", "r²SCAN+rVV10 can give a metal moments that are too large, or that the real one lacks, and can choose the wrong order."], "caution": "Some of these results are doubtful; see the notes after them.", "values": {"sites": {"K1": {"Vzz_1e21_V_per_m2": -2.14, "asymmetry": 0.3, "Vzz_axis": "at 40° to its shortest bond (to S)", "isotope": "39K", "quadrupole_coupling_size_MHz": 3.13, "highest_NQR_line_MHz": 1.59}, "K2": {"Vzz_1e21_V_per_m2": -1.95, "asymmetry": 0.01, "Vzz_axis": "at 34° to its shortest bond (to S)", "isotope": "39K", "quadrupole_coupling_size_MHz": 2.85, "highest_NQR_line_MHz": 1.42}, "Pu": {"Vzz_1e21_V_per_m2": null}, "Zr": {"Vzz_1e21_V_per_m2": 0.97, "asymmetry": 0.27, "isotope": "91Zr", "quadrupole_coupling_size_MHz": 4.14, "highest_NQR_line_MHz": 1.23}, "S1": {"Vzz_1e21_V_per_m2": 2.27, "asymmetry": 0.34, "isotope": "33S", "quadrupole_coupling_size_MHz": 3.81, "highest_NQR_line_MHz": 1.94}, "S2": {"Vzz_1e21_V_per_m2": 1.82, "asymmetry": 0.12, "isotope": "33S", "quadrupole_coupling_size_MHz": 3.06, "highest_NQR_line_MHz": 1.53}}}, "structure": {"cell": {"a": 6.916, "b": 12.13, "c": 7.621, "beta": 107.97}, "sites": [["K", "2a", 0, 0, 0], ["K", "4g", 0, 0.3297, 0], ["Pu", "4h", 0, 0.1659, 0.5], ["Zr", "2d", 0, 0.5, 0.5], ["S", "4i", 0.2529, 0, 0.7052], ["S", "8j", 0.2241, 0.3439, 0.7036]], "relaxed_in": "r²SCAN+rVV10", "starting_structure": "a calculated one from the Alexandria database"}, "ground_state": {"method": "r²SCAN+rVV10", "program": "dft", "energy_above_hull_meV_per_atom": 9, "magnetic_order": "ferromagnetic", "kind_of_order_is_decided_in_this_method": false}, "notes_on_the_results": {"notes": ["In 10²¹ V/m², Vzz comes out as +16.4 (asymmetry 0.05) at Pu. That isn't given as a value, since the f shell may be partly filled, and this calculation can't be relied on for which of its orbitals are filled.", "At Zr, S1 and S2, a coarser mesh of k-points may change the gradient by up to a quarter, or by 0.04 × 10²¹ V/m² where it is small.", "The remaining notes are on the crystal's structure and ground state.", "The magnetic order is undecided, since the lowest states are too close to rank with confidence."]}, "run_times": {"this_property": ["r²SCAN+rVV10 single point with electric field gradients, 2 runs (12 atoms, spin-polarised): 98 s (294 k-points) and 2.5 min (648 k-points) on 16 vCPUs."]}}